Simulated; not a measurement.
{"formula": "La4SnPS2", "space_group": "P2/m", "property": "orbital make-up of the electronic states", "method": {"name": "r²SCAN+rVV10, with Löwdin's projections of the states", "program": "our DFT code", "known_error": "In our tests on 61 crystals, our DFT code and VASP agreed within 0.05 eV on a centre and 1 point on a share nine times in ten, but another choice of orbitals often changes a share by 10 to 60% of itself, and typically moves a centre by 0.1 eV, or by 0.3 for an early metal's d and 0.7 for a metal's p."}, "notes": ["Our DFT code projects the states on free atoms' orbitals, made orthogonal by Löwdin's method, and our own script averages over energy, so counts and shares are approximate.", "A shell's centre is the mean energy of the middle 80% of its filled states, over all its element's atoms, and its marks are the means around their 10% and 90% points. Its count includes its share of the bonds, so a formally empty shell has one too.", "Energies are from the Fermi level, and states are counted down to −12 eV, or −17 for La 5d, Sn 5s, Sn 5p, P 3p and S 3p. A shell may have gaps between its marks, so its centre is a mean and needn't be a level. Weight in a distant band can pull a mark far out, and the centre too.", "Densities of states are of both spins, and are converged to about 5%, except beside narrow peaks and in dips. Those at the Fermi level are averaged over about 0.1 eV, so beside a steep edge they take in its tail.", "The rest of the states lies in shells that aren't named, such as most elements' outer s, or in no orbital, as between the atoms. Most metals' empty p shells aren't projected on, so their neighbours' counts and shares take in part of that weight.", "The d shell of La is wide enough to take in part of the neighbours' states, so its weight in the filled states and at the Fermi level can be too high.", "The f shell of La is empty in the free atom, so its count is mixed in from other states, and its weight in the filled states and at the Fermi level depends much on the projection.", "These states are calculated without spin–orbit coupling, which would split Sn 5p."], "values": {"filled_shells": {"La 5d": {"electrons_per_atom": 2.0, "centre_eV": null, "lower_mark_eV": null, "upper_mark_eV": -0.6}, "La 4f": {"electrons_per_atom": 0.2, "centre_eV": -2.06, "lower_mark_eV": -4.6, "upper_mark_eV": -0.3}, "Sn 5s": {"electrons_per_atom": 1.3, "centre_eV": -6.79, "lower_mark_eV": -7.0, "upper_mark_eV": -5.6}, "Sn 5p": {"electrons_per_atom": 2.9, "centre_eV": -1.19, "lower_mark_eV": -2.1, "upper_mark_eV": -0.6}, "P 3p": {"electrons_per_atom": 3.8, "centre_eV": -2.41, "lower_mark_eV": -2.9, "upper_mark_eV": -1.9}, "S 3p": {"electrons_per_atom": 4.6, "centre_eV": -4.23, "lower_mark_eV": -4.7, "upper_mark_eV": -3.4}}, "states_at_the_fermi_level_per_eV_per_atom": 0.35, "mean_states_per_eV_per_atom_in_ranges_from_the_fermi_level": {"−1.5 to 0 eV": 0.55, "−0.3 to 0 eV": 0.3, "0 to 0.3 eV": 0.43, "0 to 1.5 eV": 0.65}, "shares_at_the_fermi_level_percent": {"La 5d": 66, "La 4f": 12, "Sn 5p": 11, "S 3p": 4, "P 3p": 2, "the rest": 5}, "states_at_the_fermi_level_per_eV_per_atom_of_its_element": {"La 5d": 0.47, "La 4f": 0.083, "Sn 5s": 0.001, "Sn 5p": 0.32, "P 3p": 0.062, "S 3p": 0.056}}, "structure": {"cell": {"a": 7.434, "b": 4.329, "c": 7.517, "beta": 109.74}, "sites": [["La", "2m", 0.2502, 0, 0.7411], ["La", "2n", 0.2593, 0.5, 0.2625], ["Sn", "1a", 0, 0, 0], ["P", "1f", 0, 0.5, 0.5], ["S", "1e", 0.5, 0.5, 0], ["S", "1g", 0.5, 0, 0.5]], "relaxed_in": "r²SCAN+rVV10", "starting_structure": "a calculated one from the Alexandria database"}, "ground_state": {"method": "r²SCAN+rVV10", "program": "our DFT code", "energy_above_hull_meV_per_atom": 75, "magnetic_order": "none"}, "notes_on_the_results": {"notes": ["Part of La 5d lies far down, among the s bands, which pull its lower mark down to −7.9 eV, and can pull its centre too, which comes out at −2.73 eV, so neither is given as a value.", "Within 1.5 eV of the Fermi level the density of states, per eV and atom and averaged over about 0.1 eV, is highest (1.27) at the upper end of that range. Within 1.5 eV of the Fermi level it is lowest (0.16) at −0.35 eV."]}, "run_times": {"this_property": ["Our DFT code, r²SCAN+rVV10 single point with density of states (8 atoms, 200 k-points, 1,500-point k-mesh for the density of states): 53 s on 16 vCPUs (Intel Xeon)."]}}